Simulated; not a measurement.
{"formula": "LiCuZn6", "space_group": "Pmm2", "property": "optical response and colour of a metal", "method": {"name": "r²SCAN", "program": "dft", "known_error": "In our tests on 21 metals, its reflectance near 633 nm missed the measured one by 4 percentage points in the median, but by 19 to 28 in copper, TiN and AuAl₂, and in an earlier test by 38 in VN."}, "notes": ["The spectrum is that of independent particles, without local fields or spin–orbit coupling. The free electrons' damping isn't calculated, but taken as 0.1 eV. The transitions between bands are smeared by 0.1 eV, and their lifetimes, which would smooth peaks and dips, are left out.", "A reflectance is a flat surface's at normal incidence, and the colour is that of its mirror reflection in daylight. They and ε are means over polarisations. The film is free-standing and has that mean ε, and the sunlight is AM1.5G. The sphere is far smaller than the wavelength, and a value for a range is a mean over photon energy. The dip is the lowest clear local minimum from 390 to 750 nm, and its place is only rough.", "The lowest plasmon is taken as the first energy at which ε₁ rises through zero with an ε₂ under 2, or under 5 if that zero is sharp. The strongest peak of energy loss can lie far higher. Over 8 eV ε₁ often grazes zero, so the plasmon can be many eV wide, and another zero could have counted. Its energy hasn't been tested against measurement."], "values": {"unscreened_plasma_energy_of_free_electrons_eV": 7.89, "least_unscreened_plasma_energy_over_polarisations_eV": 7.71, "polarisation_of_plasmon_and_onset": "none, as they are those of the mean ε", "lowest_plasmon_eV": 12.13, "interband_onset_eV": null, "reflectance_percent": {"450 nm": 72, "550 nm": 64, "633 nm": 52, "650 nm": 50}, "permittivity_at_633_nm": {"ε1": 4.2, "ε2": 21}, "dip_in_reflectance": {"wavelength_nm": 670, "reflectance_percent": 49}, "interband_ε2": {"0.5 eV": 118, "0.75 eV": 38, "1 eV": 16, "1.25 eV": 8.7, "1.5 eV": 7.4, "2 eV": 23, "3 eV": 16, "5 eV": 3.7}, "colour_CIELAB": {"L*": 83, "a*": -5, "b*": -8, "C*": 10}, "sunlight_absorbed_by_an_opaque_piece_percent": 25, "daylight_through_a_10_nm_film_percent": 13, "width_of_hyperbolic_range_eV": 0.0, "absorption_of_a_small_sphere_in_water_um2_per_um3": {"400 to 700 nm": 9.6, "700 to 1350 nm": 4.5}, "mean_interband_ε2_from_800_to_2500_nm": 29}, "structure": {"cell": {"a": 4.254, "b": 5.409, "c": 4.667}, "sites": [["Li", "1a", 0, 0, 0], ["Cu", "1d", 0.5, 0.5, 0.323], ["Zn", "1b", 0, 0.5, 0.003], ["Zn", "1c", 0.5, 0, 0.3415], ["Zn", "2g", 0, 0.2549, 0.5005], ["Zn", "2h", 0.5, 0.2531, 0.8377]], "relaxed_in": "r²SCAN", "starting_structure": "a calculated one from the Open Quantum Materials Database"}, "ground_state": {"method": "r²SCAN", "program": "dft", "energy_above_hull_meV_per_atom": 16, "magnetic_order": "none"}, "notes_on_the_results": {"notes": ["The free electrons' plasma energy is 7.89 eV (8.2 along a, 7.7 along b and 7.7 along c). The mean ε₁ first rises through zero at 1.82 eV, but with an ε₂ of 15 that is too damped to count as a plasmon. The lowest zero that is sharp, or has little loss, is the plasmon at 12.13 eV.", "Up to 8 eV, the mean ε₂ of the transitions between bands has a local peak of 34 at 2.3 eV. It is already over 1 at 0.3 eV, the lowest energy that is looked at, so no onset is given. A clear window, in which it stays under 1 just above the plasmon, is looked for only where the plasmon lies under 5 eV.", "At 633 nm, depending on the polarisation, it reflects 54% along a, 52% along b and 49% along c, a contrast of 5 points.", "Between 0.5 and 5 eV, a small sphere of it in water absorbs with its most prominent peak at 1.73 eV, where its cross-section for each volume is 15 μm² per μm³ and ε is −4.5 + 11i for the polarisation that absorbs most. By 5 eV that cross-section has risen further, to 95. The sphere's plasmon needs ε₁ near −3.5 and a small ε₂.", "From 1.77 eV to 1.87 eV, ε₁ is negative for one polarisation and positive for another, and that is the widest of several such stretches. But to count as hyperbolic it has to be larger in size than ε₂ in both, and no such range is 0.05 eV wide. Within that stretch it comes nearest at 1.84 eV, where ε is 2.8 + 18i along a, 1.0 + 15i along b and −1.9 + 13i along c."]}, "run_times": {"this_property": ["r²SCAN single point with independent-particle optics (8 atoms, 560 k-points, 280-point k-mesh for the optics, 83 bands, k·p interpolation between the k-points): 1.7 min on 4 vCPUs (Intel Xeon)."]}}